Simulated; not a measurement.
{"formula": "NH4BAsO4F", "space_group": "Cc", "property": "relaxed structure and formation energy", "method": {"name": "r²SCAN+rVV10", "program": "dft", "known_error": "On layered crystals in our tests, it missed measured formation enthalpies by 0.08 eV per atom and volumes by 1.9% on average. Its competing phases and elements may have used one too. Put on one zero, their energies agreed within 0.13 meV per atom in nine of ten, but about one magnetic run in fifty ended in another state."}, "notes": ["The hull is built from a list of measured and predicted phases of these elements, in the same method. Most of those were relaxed by a learned potential and then loosely by DFT, which in a few left the potential's cell as it was.", "The formation energy leaves out zero-point energy, which matters with so much hydrogen, and in our tests those of compounds rich in N–H bonds lay 0.06 to 0.19 eV per atom below their measured enthalpies.", "A label such as H1 counts that element's sites, in the structure's order.", "Our list of phases has no other structure of this formula, so none was compared.", "The gap in r²SCAN+rVV10 is typically 20 to 30% too narrow, by our tests."], "values": {"formation_energy_eV_per_atom": -1.446, "energy_above_hull_meV_per_atom": 20, "cohesive_energy_eV_per_atom": 4.43, "band_gap_eV": 5.49, "gap_is_direct": true, "least_direct_gap_eV": 5.49, "density_g_per_cm3": 2.8, "volume_Å3_per_atom": 9.24, "magnetic_order": "none", "dimensions_of_bonding": 2, "is_polar": true, "nearest_neighbours_Å": {"N–H": 1.02, "B–F": 1.4, "B–O": 1.46, "As–O": 1.65}, "neighbours": {"N": "4 H (1 at 1.02 and 3 at 1.03 Å)", "H1": "1 N at 1.02 Å, facing 1 O at 2.18 Å (N–H···O 139°)", "H2, H3 and H4": "1 N at 1.03 Å, facing 1 O at 1.82 to 1.97 Å (N–H···O 160 to 178°)", "B": "1 F at 1.40 Å and 3 O (1 at 1.46 and 2 at 1.47 Å)", "As": "4 O (1 at 1.65, 1 at 1.70 and 2 at 1.71 Å) [AsO₄ tetrahedron, angles 103 to 116°]", "O1, O2 and O3": "1 B at 1.46 to 1.47 Å and 1 As at 1.70 to 1.71 Å (B–O–As 123 to 128°)", "O4": "1 As at 1.65 Å", "F": "1 B at 1.40 Å"}, "lowest_mixture_of_other_formulas": [{"formula": "H3BO3", "space_group": "P3_2", "share_of_atoms": 0.454, "formation_energy_eV_per_atom": -1.633, "structure_is_from": "the Materials Project"}, {"formula": "As2O3", "space_group": "P2_1/c", "share_of_atoms": 0.208, "formation_energy_eV_per_atom": -1.299, "structure_is_from": "the Materials Project"}, {"formula": "NH4BF4", "space_group": "Pnma", "share_of_atoms": 0.185, "formation_energy_eV_per_atom": -1.911, "structure_is_from": "the Materials Project"}, {"formula": "N2", "space_group": "P4_2/mnm", "share_of_atoms": 0.056, "formation_energy_eV_per_atom": -0.047, "structure_is_from": "the Materials Project"}, {"formula": "NH4F", "space_group": "P-43m", "share_of_atoms": 0.056, "formation_energy_eV_per_atom": -0.962, "structure_is_from": "our own calculations"}, {"formula": "H2O", "space_group": "R-3", "share_of_atoms": 0.042, "formation_energy_eV_per_atom": -1.067, "structure_is_from": "the Materials Project"}], "energy_above_that_mixture_meV_per_atom": 20}, "measured": ["The calculation began from the structure of COD 1560198 (Bai et al., Chemical Science, 2021, doi:10.1039/D1SC00080B).", "Measured: volume 9.57 Å³/atom (293 K, diffraction)."], "structure": {"cell": {"a": 4.404, "b": 8.079, "c": 12.468, "beta": 90.15}, "sites": [["N", "4a", 0, 0.1487, 0], ["H", "4a", 0.0365, 0.1545, 0.0807], ["H", "4a", 0.1773, 0.0856, -0.0357], ["H", "4a", 0.302, 0.4137, 0.4836], ["H", "4a", 0.487, 0.2334, 0.468], ["B", "4a", 0.1101, 0.16, 0.6948], ["As", "4a", 0.103, 0.4826, 0.7777], ["O", "4a", 0.2764, 0.3104, 0.7271], ["O", "4a", 0.3341, 0.0264, 0.6831], ["O", "4a", 0.3821, 0.3714, 0.2774], ["O", "4a", 0.4837, 0.0305, 0.4025], ["F", "4a", 0.4752, 0.3223, 0.0936]], "relaxed_in": "r²SCAN+rVV10", "before_relaxation": {"source": "a measured one from the Crystallography Open Database", "space_group": "Cc", "cell": {"a": 4.445, "b": 8.11, "c": 12.746, "beta": 90}, "sites": [["N", "4a", 0, 0.151, 0], ["H", "4a", 0.0084, 0.2529, 0.0259], ["H", "4a", 0.1666, 0.0967, 0.0176], ["H", "4a", 0.3406, 0.4009, 0.5259], ["H", "4a", 0.4859, 0.3441, 0.4304], ["B", "4a", 0.101, 0.162, 0.6963], ["As", "4a", 0.0906, 0.4829, 0.7783], ["O", "4a", 0.257, 0.31, 0.7285], ["O", "4a", 0.321, 0.0283, 0.6859], ["O", "4a", 0.368, 0.3722, 0.2755], ["O", "4a", 0.476, 0.0315, 0.3995], ["F", "4a", 0.467, 0.3255, 0.0976]]}}, "notes_on_the_results": {"notes": ["DFT reaches this structure both by itself and after a learned potential has taken the relaxation's first steps. No distortion of lower symmetry was looked for, except any that an order of spins or orbitals brings, so the crystal may be unstable against one.", "Through its 3 O and 1 F, B shares corners with 3 As. Through its 4 O, As shares corners with 3 B. That count leaves out N.", "The strongest bonds, judged by their lengths, form layers and separate NH₄ groups, and the shortest contact between those is H–O at 1.82 Å. Between atoms other than H it is N–F at 2.77 Å.", "The formation energy is relative to N₂ molecules, H₂ molecules, α-rhombohedral B, grey As, O₂ molecules and F₂ molecules.", "The NH₄F in the mixture lies 11 meV per atom below a measured form, which is in space group P6_3mc (COD 2107259).", "The relaxed crystal is itself among the listed phases, one from the Materials Project, and the Materials Project or the COD lists a sample in its space group.", "No moments survive from a start with parallel spins.", "The band gap is direct, at Γ."]}, "run_times": {"relaxation_and_ground_state": ["The learned potential PET-MAD, first guess at the structure, which DFT may not use (24 atoms): 19 s on 4 vCPUs (AMD EPYC).", "r²SCAN+rVV10 single point, 2 runs (24 atoms, 50 k-points, spin-polarised): 9 to 10 s each on 16 vCPUs (AMD EPYC).", "r²SCAN+rVV10 relaxation, 4 runs (24 atoms): from 12 s (30 k-points, 6 steps) to 26 s (50 k-points, 9 steps) on 16 vCPUs (AMD EPYC), summing to 66 s.", "r²SCAN+rVV10 single point with band energies (24 atoms, 50 k-points, bands at 75 k-points): 9 s on 16 vCPUs (AMD EPYC).", "r²SCAN+rVV10 single point with band energies (24 atoms, 50 k-points, bands at 5 k-points): 15 s on 4 vCPUs (AMD EPYC).", "Together these used 27 vCPU-minutes."]}}